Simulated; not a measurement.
{"formula": "Rb2AgNbS4", "space_group": "Fddd", "property": "Bader charges", "method": {"name": "r²SCAN+rVV10, with Bader's analysis of the density", "program": "our DFT code", "known_error": "In our tests on over 100 crystals, our DFT code's and VASP's mean charges of an element differed by 0.01 e in the median, and by about 0.3 e at most, in perchlorates, where our DFT code's match a calculation with all the electrons."}, "notes": ["A Bader charge is not an oxidation state: in a salt it's usually smaller, and in an alloy it also counts how the atoms share the space.", "Our own script averages the atoms' charges, and gives any maximum of the density on a bond between two like atoms of a non-metal or metalloid to those atoms.", "The remaining notes are on the crystal's structure and ground state.", "r²SCAN+rVV10 puts Cu's and Ag's filled d levels too high, so such a compound's gap is typically 0.6 to 1.1 eV too narrow, and can close."], "structure": {"origin_choice": 2, "cell": {"a": 5.906, "b": 13.459, "c": 23.266}, "sites": [["Rb", "16g", 0.125, 0.125, 0.4443], ["Ag", "8a", 0.125, 0.125, 0.125], ["Nb", "8b", 0.125, 0.125, 0.625], ["S", "32h", 0.0917, 0.2737, 0.9322]], "relaxed_in": "r²SCAN+rVV10", "starting_structure": "a measured one from the Crystallography Open Database"}, "values": {"mean_charges_e": {"Rb": 0.84, "Ag": 0.32, "Nb": 1.86, "S": -0.96}, "mean_basin_volumes_Å3": {"Rb": 28.7, "Ag": 22.1, "Nb": 13.9, "S": 34.5}}, "ground_state": {"method": "r²SCAN+rVV10", "program": "our DFT code", "energy_above_hull_meV_per_atom": 0, "magnetic_order": "none"}, "run_times": {"this_property": ["Our DFT code, r²SCAN+rVV10 single point with Bader charges (16 atoms, 120 k-points): 16 s on 16 vCPUs (AMD EPYC)."]}}